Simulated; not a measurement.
{"material": "Hf0.5Zr0.5O2, as a (001) film at -2% biaxial strain", "series": ["Hf0.5Zr0.5O2, in a cell of 32 formula units, as a (001) film: the strain changes", "Fluorite oxides, in a cell of 32 formula units, as a (001) film at -2% strain: the host changes", "Hf0.5Zr0.5O2, in a cell of 32 formula units, as a film at -2% strain: the film's plane changes"], "method": "Plane-wave PAW DFT in our DFT code, with static nuclei, in a neutral periodic cell of 32 formula units, Hf16Zr16O64. Structures were searched with the learned potential PET-MAD, which also proposed the steps, and relaxed on r²SCAN+rVV10's forces at the k-point (¼, ¼, ¼). Values in r²SCAN, PBEsol and LDA are each relaxed again in that functional, on its own lattice, and HSE06's are single points on the r²SCAN+rVV10 structures. Energies, gaps and charges are taken on four k-points that include Γ, after a search for lower electronic states, which also tries spin in the main method, and in the others if the gap is narrow. A gap is between the last filled and the first empty level there, a defect's included. The smooth cutoff is centred at 570 eV, or 510 eV in HSE06. The film is a bulk cell with no surfaces, whose plane is held at this strain from the same composition's stress-free polar phase (positive is tensile). It can stretch and shear out of that plane. The polar phase's long axis is a, its polar and spacer layers alternate along b, and its polar axis is c. Space groups are those of the pure oxides. Each phase was tested for a plateau by relaxing its atoms further, towards 0.001 eV/Å, and then its cell if they moved, and any fall of over 0.5 meV per formula unit was kept. The cations are in one fixed quasi-random arrangement. Coordinations are Hoppe's effective ones, with their weighted bond lengths. Each rival phase is clamped to the same plane, in the lowest of the orientations that fit it best. The polar phase has the film's named orientation, and is listed again in its own lowest one, which is the fair match for its rivals. Lattices are in the first one's axes. The other methods keep the main one's orientations, which needn't be their lowest, as the functionals differ in how far they favour a denser one. A phase that wasn't found may last in an orientation that fits less well. Two cells' levels are lined up by the mean electrostatic potential at their O atoms. There is no vibrational, surface or interface energy.", "known_errors": ["The checks against measurements give mean differences, for r²SCAN+rVV10 unless another method is named. Our marks were set beforehand. A value's is in brackets, and changes between compositions or stresses have to be within 50% of their size, with 80% going the right way.", "The polar phase's lattice constants, against measured ones of HfO2 with Ce, Y or Zr and of ZrO2: 0.6% off on 16 values (mark 1%). This met our marks.", "The HSE06 gap, against a film of Hf0.5Zr0.5O2: 6% too high on 1 value (mark 10%). This met our marks.", "The tetragonal phase's energy over the monoclinic's at 0 K, against the heats of that change in hot HfO2 and ZrO2: 28% too high on 2 values (mark 30%); the change is 98% off. This missed our marks.", "Whether the dopants with which one lab found a high remanent polarisation (Y, La, Sr, Ba, Nd, Sm and Er) favour polar over monoclinic HfO2, at 6.25%, more than those with a low one (Al, Ga, In, Mg, Co and Ni): 42 of 42 pairs go the right way. This met our marks. The order within either group wasn't tested.", "Which way HfO2's phases move with more Y, Sr, Ba, Mg or Ce, against experiment: 5 of 6 go the right way. This met our marks. The wrong one is Mg's.", "Other dopants weren't checked, nor the effects of vacancies or strain.", "VASP's r²SCAN+rVV10 differs by 6% on 23 energies (of 36 meV per formula unit on average).", "In undoped crystals, on 33 energies (of 47 meV per formula unit on average), the differences from the RPA are 6% for r²SCAN+rVV10, 33% for r²SCAN, 13% for PBEsol, 35% for LDA and 50% for HSE06.", "A doped cell's stress-free phases are searched twice, the second time harder. So a lower form may remain.", "Another quasi-random arrangement of the dopants changed 84 energies between phases by 24% on average, and 28 meV per formula unit at most."], "energy_over_the_polar_phase_meV_per_formula_unit": {"monoclinic (P2₁/c)": {"r²SCAN+rVV10": -31.1, "r²SCAN": -46.6, "PBEsol": -46.8, "LDA": -34.3, "HSE06": -52.9, "methods_agree_on_the_sign": "yes"}, "antipolar orthorhombic (Pbca)": {"r²SCAN+rVV10": -46.9, "r²SCAN": -41.4, "PBEsol": -42.7, "LDA": -46.4, "HSE06": -44.2, "methods_agree_on_the_sign": "yes"}, "tetragonal (P4₂/nmc)": {"r²SCAN+rVV10": 46.1, "r²SCAN": 49.9, "PBEsol": 42.4, "LDA": 29.5, "HSE06": 43.1, "methods_agree_on_the_sign": "yes"}, "non-polar orthorhombic (Pbcn)": {"r²SCAN+rVV10": 51.8, "r²SCAN": 10.7, "PBEsol": 50.9, "LDA": 108.5, "HSE06": -18.9, "methods_agree_on_the_sign": "no"}, "best-oriented polar": {"r²SCAN+rVV10": -23.7, "r²SCAN": -22.2, "PBEsol": -22.6, "LDA": -24.2, "HSE06": -27.1, "methods_agree_on_the_sign": "yes"}}, "lowest_of_these": {"r²SCAN+rVV10": "antipolar", "r²SCAN": "monoclinic", "PBEsol": "monoclinic", "LDA": "antipolar", "HSE06": "monoclinic"}, "changes": {"from": "Hf0.5Zr0.5O2, as a (001) film at 0% biaxial strain", "the monoclinic (P2₁/c) phase's energy over that of the polar phase in the film's named orientation, in meV per formula unit": {"r²SCAN+rVV10": 3.2, "r²SCAN": 1.6, "PBEsol": 3.9, "LDA": 5.5, "HSE06": 2.9, "methods_agree_on_the_sign": "too close to tell"}, "the antipolar orthorhombic (Pbca) phase's energy over that of the polar phase in the film's named orientation, in meV per formula unit": {"r²SCAN+rVV10": -31.0, "r²SCAN": -29.7, "PBEsol": -29.5, "LDA": -31.0, "HSE06": -35.2, "methods_agree_on_the_sign": "yes"}, "the tetragonal (P4₂/nmc) phase's energy over that of the polar phase in the film's named orientation, in meV per formula unit": {"r²SCAN+rVV10": -12.7, "r²SCAN": -10.1, "PBEsol": -13.9, "LDA": -20.0, "HSE06": -15.4, "methods_agree_on_the_sign": "yes"}, "the non-polar orthorhombic (Pbcn) phase's energy over that of the polar phase in the film's named orientation, in meV per formula unit": {"r²SCAN+rVV10": -50.9, "r²SCAN": -52.1, "PBEsol": -47.9, "LDA": -46.6, "HSE06": -51.8, "methods_agree_on_the_sign": "yes"}, "the best-oriented polar phase's energy over that of the polar phase in the film's named orientation, in meV per formula unit": {"r²SCAN+rVV10": -23.7, "r²SCAN": -22.2, "PBEsol": -22.6, "LDA": -24.2, "HSE06": -27.1, "methods_agree_on_the_sign": "yes"}, "the polar phase's gap, in eV": {"r²SCAN+rVV10": 0.0, "r²SCAN": 0.0, "PBEsol": -0.01, "LDA": -0.03, "HSE06": 0.0, "methods_agree_on_the_sign": "too close to tell"}, "the polar phase's last filled and first empty levels, in eV": {"HSE06": [0.02, 0.03]}}, "phases": {"polar orthorhombic (Pca2₁)": {"search": "PET-MAD relaxed 1 start, of which 1 kept this phase, and r²SCAN+rVV10 refined 1.", "r²SCAN+rVV10": {"a_b_c_A": [5.145, 4.939, 5.131], "volume_per_cation_site_A3": 32.6, "by_element": {"Hf": {"coordination": 6.8, "bond_A": 2.117, "bader_charge_e": 2.73}, "Zr": {"coordination": 6.8, "bond_A": 2.129, "bader_charge_e": 2.69}, "O": {"coordination": 3.4, "bond_A": 2.121, "bader_charge_e": -1.35}}, "mean_anion_shifts_from_fluorite_A": {"tetragonal_along_a": 0.342, "polar_along_c": 0.303, "antipolar_along_c": 0.301}, "mean_stress_in_the_plane_GPa": -10.3}, "r²SCAN": {"a_b_c_A": [5.161, 4.95, 5.145]}, "PBEsol": {"a_b_c_A": [5.137, 4.934, 5.126]}, "LDA": {"a_b_c_A": [5.094, 4.897, 5.087]}, "gap_eV": {"r²SCAN+rVV10": 4.58, "r²SCAN": 4.58, "PBEsol": 4.02, "LDA": 4.03, "HSE06": 5.72}}, "monoclinic (P2₁/c)": {"search": "PET-MAD relaxed 4 starts, of which 4 kept this phase, and r²SCAN+rVV10 refined 3.", "r²SCAN+rVV10": {"a_b_c_A": [5.145, 4.939, 5.346], "angles_deg": [82.0, 90.0, 90.0], "volume_per_cation_site_A3": 33.64, "by_element": {"Hf": {"coordination": 6.7, "bond_A": 2.11, "bader_charge_e": 2.71}, "Zr": {"coordination": 6.7, "bond_A": 2.121, "bader_charge_e": 2.68}, "O": {"coordination": 3.4, "bond_A": 2.115, "bader_charge_e": -1.35}}, "mean_stress_in_the_plane_GPa": -9.9}, "r²SCAN": {"a_b_c_A": [5.161, 4.95, 5.383], "angles_deg": [81.9, 90.0, 90.0]}, "PBEsol": {"a_b_c_A": [5.137, 4.934, 5.357], "angles_deg": [81.7, 90.0, 90.0]}, "LDA": {"a_b_c_A": [5.094, 4.897, 5.307], "angles_deg": [81.7, 90.0, 90.0]}, "gap_eV": {"r²SCAN+rVV10": 4.4, "r²SCAN": 4.36, "PBEsol": 3.75, "LDA": 3.75, "HSE06": 5.5}, "last_filled_and_first_empty_levels'_shifts_from_the_polar_phase_eV": {"HSE06": [-0.1, -0.33]}}, "antipolar orthorhombic (Pbca)": {"search": "PET-MAD relaxed 3 starts, of which 3 kept this phase, and r²SCAN+rVV10 refined 1.", "r²SCAN+rVV10": {"a_b_c_A": [5.145, 4.939, 5.244], "volume_per_cation_site_A3": 33.32, "by_element": {"Hf": {"coordination": 6.8, "bond_A": 2.137, "bader_charge_e": 2.73}, "Zr": {"coordination": 6.8, "bond_A": 2.148, "bader_charge_e": 2.69}, "O": {"coordination": 3.4, "bond_A": 2.14, "bader_charge_e": -1.35}}, "mean_stress_in_the_plane_GPa": 0.6}, "r²SCAN": {"a_b_c_A": [5.161, 4.95, 5.255]}, "PBEsol": {"a_b_c_A": [5.137, 4.934, 5.238]}, "LDA": {"a_b_c_A": [5.094, 4.897, 5.198]}, "gap_eV": {"r²SCAN+rVV10": 4.47, "r²SCAN": 4.46, "PBEsol": 3.92, "LDA": 3.92, "HSE06": 5.61}, "last_filled_and_first_empty_levels'_shifts_from_the_polar_phase_eV": {"HSE06": [-0.15, -0.25]}}, "tetragonal (P4₂/nmc)": {"search": "PET-MAD relaxed 2 starts, of which 2 kept this phase, and r²SCAN+rVV10 refined 2.", "r²SCAN+rVV10": {"a_b_c_A": [5.145, 4.939, 5.209], "volume_per_cation_site_A3": 33.09, "by_element": {"Hf": {"coordination": 6.5, "bond_A": 2.133, "bader_charge_e": 2.74}, "Zr": {"coordination": 6.6, "bond_A": 2.147, "bader_charge_e": 2.69}, "O": {"coordination": 3.3, "bond_A": 2.14, "bader_charge_e": -1.36}}, "mean_stress_in_the_plane_GPa": -2.7}, "r²SCAN": {"a_b_c_A": [5.161, 4.95, 5.232]}, "PBEsol": {"a_b_c_A": [5.137, 4.934, 5.192]}, "LDA": {"a_b_c_A": [5.094, 4.897, 5.125]}, "gap_eV": {"r²SCAN+rVV10": 4.72, "r²SCAN": 4.73, "PBEsol": 4.12, "LDA": 4.09, "HSE06": 5.85}, "last_filled_and_first_empty_levels'_shifts_from_the_polar_phase_eV": {"HSE06": [-0.12, 0.0]}}, "non-polar orthorhombic (Pbcn)": {"search": "PET-MAD relaxed 1 start, of which 1 kept this phase, and r²SCAN+rVV10 refined 1.", "r²SCAN+rVV10": {"a_b_c_A": [5.145, 4.939, 5.724], "volume_per_cation_site_A3": 36.37, "by_element": {"Hf": {"coordination": 5.8, "bond_A": 2.076, "bader_charge_e": 2.73}, "Zr": {"coordination": 5.8, "bond_A": 2.089, "bader_charge_e": 2.7}, "O": {"coordination": 2.9, "bond_A": 2.082, "bader_charge_e": -1.36}}, "mean_stress_in_the_plane_GPa": -2.7}, "r²SCAN": {"a_b_c_A": [5.161, 4.95, 5.753]}, "PBEsol": {"a_b_c_A": [5.137, 4.934, 5.727]}, "LDA": {"a_b_c_A": [5.094, 4.897, 5.646]}, "gap_eV": {"r²SCAN+rVV10": 5.18, "r²SCAN": 5.14, "PBEsol": 4.6, "LDA": 4.66, "HSE06": 6.33}, "last_filled_and_first_empty_levels'_shifts_from_the_polar_phase_eV": {"HSE06": [-0.43, 0.17]}}, "best-oriented polar": {"search": "PET-MAD relaxed 2 starts, of which 2 kept this phase, and r²SCAN+rVV10 refined 2.", "r²SCAN+rVV10": {"a_b_c_A": [5.145, 4.939, 5.268], "volume_per_cation_site_A3": 33.47, "by_element": {"Hf": {"coordination": 6.8, "bond_A": 2.132, "bader_charge_e": 2.73}, "Zr": {"coordination": 6.7, "bond_A": 2.144, "bader_charge_e": 2.69}, "O": {"coordination": 3.4, "bond_A": 2.136, "bader_charge_e": -1.35}}, "mean_stress_in_the_plane_GPa": -0.5}, "r²SCAN": {"a_b_c_A": [5.161, 4.95, 5.283]}, "PBEsol": {"a_b_c_A": [5.137, 4.934, 5.259]}, "LDA": {"a_b_c_A": [5.094, 4.897, 5.215]}, "gap_eV": {"r²SCAN+rVV10": 4.52, "r²SCAN": 4.52, "PBEsol": 3.97, "LDA": 3.98, "HSE06": 5.65}, "last_filled_and_first_empty_levels'_shifts_from_the_polar_phase_eV": {"HSE06": [-0.04, -0.11]}}}, "r²SCAN+rVV10_structure_of_the_polar_phase": {"cell_A": [[10.291, 0.0, 0.0], [0.0, 9.878, 0.0], [-0.008, 0.01, 10.262]], "fractional_positions": {"Hf": "0.0164 0.0100 0.0001; 0.0165 0.0104 0.4999; 0.9830 0.2397 0.7493; 0.0165 0.5101 0.5006; 0.9836 0.7402 0.2504; 0.2667 0.2409 0.5000; 0.2665 0.7401 0.4997; 0.4835 0.2405 0.2504; 0.4837 0.2405 0.7501; 0.5168 0.5098 0.0003; 0.5166 0.5096 0.5002; 0.4836 0.7396 0.2501; 0.7333 0.0106 0.7501; 0.7665 0.2397 0.9996; 0.7664 0.2402 0.5003; 0.7665 0.7407 0.0006", "Zr": "0.9839 0.2405 0.2503; 0.0150 0.5094 0.9997; 0.9834 0.7415 0.7501; 0.2338 0.0088 0.2503; 0.2335 0.0100 0.7490; 0.2664 0.2407 0.9996; 0.2341 0.5095 0.2504; 0.2339 0.5091 0.7494; 0.2656 0.7401 0.9999; 0.5164 0.0096 0.9999; 0.5157 0.0100 0.4995; 0.4843 0.7403 0.7499; 0.7340 0.0095 0.2497; 0.7336 0.5090 0.2501; 0.7338 0.5085 0.7503; 0.7666 0.7410 0.4999", "O": "0.1303 0.1464 0.1248; 0.1196 0.1475 0.3762; 0.1296 0.1490 0.6245; 0.1180 0.1475 0.8746; 0.0636 0.4131 0.1842; 0.1846 0.4130 0.4355; 0.0628 0.4130 0.6840; 0.1855 0.4134 0.9347; 0.1298 0.6478 0.1262; 0.1193 0.6483 0.3759; 0.1307 0.6476 0.6243; 0.1189 0.6471 0.8752; 0.0635 0.9124 0.1831; 0.1855 0.9133 0.4358; 0.0629 0.9143 0.6826; 0.1851 0.9137 0.9338; 0.3814 0.1033 0.1258; 0.3691 0.1047 0.3752; 0.3806 0.1044 0.6248; 0.3699 0.1036 0.8744; 0.3141 0.3364 0.1846; 0.4347 0.3386 0.4329; 0.3139 0.3362 0.6832; 0.4360 0.3382 0.9321; 0.3815 0.6025 0.1251; 0.3698 0.6035 0.3756; 0.3806 0.6028 0.6239; 0.3699 0.6022 0.8755; 0.3145 0.8360 0.1850; 0.4354 0.8372 0.4327; 0.3135 0.8369 0.6823; 0.4351 0.8375 0.9337; 0.6305 0.1488 0.1252; 0.6195 0.1493 0.3753; 0.6307 0.1484 0.6257; 0.6203 0.1484 0.8747; 0.5631 0.4130 0.1836; 0.6850 0.4130 0.4353; 0.5628 0.4129 0.6834; 0.6853 0.4126 0.9356; 0.6301 0.6481 0.1252; 0.6185 0.6474 0.3753; 0.6305 0.6467 0.6251; 0.6193 0.6472 0.8766; 0.5639 0.9127 0.1850; 0.6858 0.9141 0.4348; 0.5639 0.9144 0.6851; 0.6862 0.9129 0.9333; 0.8806 0.1027 0.1239; 0.8694 0.1034 0.3760; 0.8801 0.1022 0.6249; 0.8694 0.1022 0.8747; 0.8139 0.3370 0.1817; 0.9342 0.3383 0.4347; 0.8135 0.3356 0.6837; 0.9348 0.3367 0.9316; 0.8805 0.6039 0.1255; 0.8706 0.6029 0.3754; 0.8810 0.6025 0.6252; 0.8680 0.6042 0.8759; 0.8138 0.8363 0.1840; 0.9359 0.8387 0.4322; 0.8133 0.8378 0.6846; 0.9354 0.8375 0.9357"}}, "run_times": ["one phase's search with PET-MAD, and its r²SCAN+rVV10 relaxations in our DFT code, 5 runs (96 atoms): 59 to 85 s each on 4 vCPUs (AMD EPYC).", "tighter r²SCAN+rVV10 relaxations of the phases in our DFT code, 7 runs (96 atoms): 97 to 159 s each on 8 vCPUs (AMD EPYC, Intel Xeon).", "one phase's r²SCAN+rVV10 relaxations in our DFT code as a clamped film, with starts and steps from PET-MAD, 6 runs (96 atoms): 82 to 411 s each on 4 vCPUs (AMD EPYC).", "r²SCAN+rVV10 single points in our DFT code, with a search for lower electronic states and Bader charges (96 atoms): 719 s on 16 vCPUs (AMD EPYC).", "the phases, bands and saddle relaxed again in r²SCAN, in our DFT code, with steps from PET-MAD (96 atoms): 1,535 s on 8 vCPUs (AMD EPYC).", "tighter r²SCAN relaxations of the phases in our DFT code (96 atoms): 474 s on 8 vCPUs (AMD EPYC).", "r²SCAN single points in our DFT code, with a search for lower electronic states (96 atoms): 357 s on 16 vCPUs (AMD EPYC).", "the phases, bands and saddle relaxed again in PBEsol, in our DFT code, with steps from PET-MAD (96 atoms): 1,190 s on 4 vCPUs (AMD EPYC).", "tighter PBEsol relaxations of the phases in our DFT code (96 atoms): 232 s on 8 vCPUs (AMD EPYC).", "PBEsol single points in our DFT code, with a search for lower electronic states (96 atoms): 149 s on 16 vCPUs (Intel Xeon).", "the phases, bands and saddle relaxed again in LDA, in our DFT code, with steps from PET-MAD (96 atoms): 1,311 s on 8 vCPUs (AMD EPYC).", "tighter LDA relaxations of the phases in our DFT code (96 atoms): 257 s on 8 vCPUs (AMD EPYC).", "LDA single points in our DFT code, with a search for lower electronic states (96 atoms): 76 s on 16 vCPUs (AMD EPYC).", "HSE06 single points in our DFT code, with a search for lower electronic states (96 atoms): 78 s on one H200."]}